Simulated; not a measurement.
{"formula": "Sr2IrIn2", "space_group": "C2/m", "property": "electric field gradients and quadrupole couplings", "method": {"name": "r²SCAN", "program": "dft", "known_error": "These runs use's own PAW data, which differ from the ground state's."}, "notes": ["The gradients are for atoms at rest. Vzz is the tensor's principal value of largest size. A coupling is the size of eQVzz/h, for the isotope's tabulated quadrupole moment Q (Stone, IAEA, INDC(NDS)-0833, 2021). A site's number counts its element's sites in the structure's order.", "Spin–orbit coupling is left out, which can move the gradients at and beside Ir and In. In our tests it moved some heavy elements' by next to nothing, and Bi's in Bi₂Se₃ by over half."], "caution": "Some of these results are doubtful; see the notes after them.", "structure": {"cell": {"a": 11.988, "b": 4.41, "c": 12.029, "beta": 114.45}, "sites": [["Sr", "4i", 0.006, 0, 0.1621], ["Sr", "4i", 0.1976, 0, 0.6297], ["Ir", "4i", 0.3056, 0, 0.1744], ["In", "4i", 0.3157, 0, 0.9452], ["In", "4i", 0.4826, 0, 0.6169]], "relaxed_in": "r²SCAN", "starting_structure": "a calculated one from the Alexandria database"}, "values": {"sites": {"Sr1": {"Vzz_1e21_V_per_m2": 5.12, "asymmetry": 0.75, "isotope": "87Sr", "quadrupole_coupling_size_MHz": 37.8, "highest_NQR_line_MHz": 6.0}, "Sr2": {"Vzz_1e21_V_per_m2": 2.63, "asymmetry": 0.68, "isotope": "87Sr", "quadrupole_coupling_size_MHz": 19.4, "highest_NQR_line_MHz": 3.1}, "Ir": {"Vzz_1e21_V_per_m2": -12.8, "asymmetry": 0.0, "Vzz_axis": "towards a neighbouring In", "isotope": "191Ir", "quadrupole_coupling_size_MHz": 252, "highest_NQR_line_MHz": 126}, "In1": {"Vzz_1e21_V_per_m2": 8.14, "asymmetry": 0.73, "isotope": "115In", "quadrupole_coupling_size_MHz": 152, "highest_NQR_line_MHz": 24.2}, "In2": {"Vzz_1e21_V_per_m2": 16.1, "asymmetry": 0.79, "isotope": "115In", "quadrupole_coupling_size_MHz": 301, "highest_NQR_line_MHz": 47.5}}}, "ground_state": {"method": "r²SCAN", "program": "dft", "energy_above_hull_meV_per_atom": 42, "magnetic_order": "none"}, "notes_on_the_results": {"notes": ["By Löwdin's projections in the DFT code, Ir's d orbitals hold 8.27 electrons, and dxy + dx²−y² − (dxz + dyz)/2 − dz² is +0.11, with z along the axis of Vzz. These counts move charge from anions to cations, so they compare only between sites with like neighbours, and to about 0.03 electron. A positive imbalance makes Vzz more positive, but uneven p orbitals, which aren't counted, often outweigh it.", "The gradient at Ir is less sure than the known error says.", "At Sr1, Sr2, In1 and In2, a coarser mesh of k-points may change the gradient by up to a quarter, or by 0.04 × 10²¹ V/m² where it is small."]}, "run_times": {"this_property": ["r²SCAN single point with electric field gradients (10 atoms, 1,600 k-points): 59 s on 16 vCPUs (Intel Xeon).", "r²SCAN single point with electric field gradients on a coarser k-mesh as a check (10 atoms, 675 k-points): 80 s on 4 vCPUs (Intel Xeon).", "r²SCAN single point (10 atoms, 400 k-points): 21 s on 16 vCPUs (AMD EPYC).", "Together these used 27 vCPU-minutes."]}}